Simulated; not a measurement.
{"formula": "K3NaU2Se6", "space_group": "C2/m", "property": "orbital make-up of the electronic states", "method": {"name": "r²SCAN+rVV10, with Löwdin's projections of the states", "program": "our DFT code", "known_error": "In our tests on 61 crystals, our DFT code and VASP agreed within 0.05 eV on a centre and 1 point on a share nine times in ten, but another choice of orbitals often changes a share by 10 to 60% of itself, and typically moves a centre by 0.1 eV, or by 0.3 for an early metal's d and 0.7 for a metal's p."}, "notes": ["Our DFT code projects the states on free atoms' orbitals, made orthogonal by Löwdin's method, and our own script averages over energy, so counts and shares are approximate.", "A shell's centre is the mean energy of the middle 80% of its filled states, over all its element's atoms, and its marks are the means around their 10% and 90% points. Its count includes its share of the bonds, so a formally empty shell has one too.", "Energies are from the Fermi level, and states are counted down to −12 eV, or −17 for K 3p, U 6d and Se 4p. A shell may have gaps between its marks, so its centre is a mean and needn't be a level. Weight in a distant band can pull a mark far out, and the centre too.", "In reality the 5f states of U are much changed by spin–orbit coupling and by correlation, which are left out, so their figures are only a rough guide.", "Densities of states are of both spins, and are converged to about 5%, except beside narrow peaks and in dips. Those at the Fermi level are averaged over about 0.1 eV, so beside a steep edge they take in its tail.", "The empty d shell of K isn't projected on, though those of Ca, Sr and Ba are. So the other atoms' figures take in part of that weight, and can read up to about a fifth higher than they would beside one of those three.", "The rest of the states lies in shells that aren't named, such as most elements' outer s, or in no orbital, as between the atoms. Most metals' empty p shells aren't projected on, so their neighbours' counts and shares take in part of that weight.", "The d shell of U is wide enough to take in part of the neighbours' states, so its weight in the filled states and at the Fermi level can be too high.", "These states are calculated without spin–orbit coupling, which would split Se 4p.", "The remaining notes are on the crystal's structure and ground state.", "A partly filled 5f shell has several states in r²SCAN, and a calculation can end in one that is up to 0.1 eV per atom above the lowest, with another gap and another ranking of the magnetic orders.", "The ground state's moments on uranium are the spins alone, without the orbital moments that spin–orbit coupling brings. The real moments on uranium, and their order, may be quite different, or they may vanish.", "r²SCAN puts the filled 5f levels of uranium too high and the empty ones too low, which can close a gap, and then makes its magnetic order unreliable.", "The ground state's two gaps alone don't show whether spin–orbit coupling has inverted the bands.", "r²SCAN+rVV10 can give a metal moments that are too large, or that the real one lacks, and can choose the wrong order."], "caution": "The crystal's structure or ground state is in some doubt; see the notes after the results.", "values": {"filled_shells": {"K 3p": {"electrons_per_atom": 6.0, "centre_eV": -14.32, "lower_mark_eV": -14.5, "upper_mark_eV": -14.1}, "U 6d": {"electrons_per_atom": 2.4, "centre_eV": null, "lower_mark_eV": null, "upper_mark_eV": -2.3}, "U 5f": {"electrons_per_atom": 2.9, "centre_eV": -1.03, "lower_mark_eV": -2.4, "upper_mark_eV": -0.2}, "Se 4p": {"electrons_per_atom": 4.7, "centre_eV": -2.63, "lower_mark_eV": -3.7, "upper_mark_eV": -1.8}}, "states_at_the_fermi_level_per_eV_per_atom": 0.18, "mean_states_per_eV_per_atom_in_ranges_from_the_fermi_level": {"−1.5 to 0 eV": 0.22, "−0.3 to 0 eV": 0.23, "0 to 0.3 eV": 0.2, "0 to 1.5 eV": 0.66}, "shares_at_the_fermi_level_percent": {"U 5f": 80, "Se 4p": 12, "U 6d": 5, "the rest": 3}, "states_at_the_fermi_level_per_eV_per_atom_of_its_element": {"U 6d": 0.052, "U 5f": 0.85, "Se 4p": 0.041}}, "structure": {"cell": {"a": 7.356, "b": 12.734, "c": 7.904, "beta": 108}, "sites": [["K", "2a", 0, 0, 0], ["K", "4g", 0, 0.3421, 0], ["Na", "2d", 0, 0.5, 0.5], ["U", "4h", 0, 0.1675, 0.5], ["Se", "4i", 0.215, 0, 0.7063], ["Se", "8j", 0.2481, 0.3223, 0.7102]], "relaxed_in": "r²SCAN+rVV10", "starting_structure": "a calculated one from the Alexandria database"}, "ground_state": {"method": "r²SCAN+rVV10", "program": "our DFT code", "energy_above_hull_meV_per_atom": 0, "magnetic_order": "ferromagnetic"}, "notes_on_the_results": {"notes": ["Part of U 6d lies far down, among the s bands, which pull its lower mark down to −12.7 eV, and can pull its centre too, which comes out at −4.36 eV, so neither is given as a value.", "Within 1.5 eV of the Fermi level the density of states, per eV and atom and averaged over about 0.1 eV, is highest (2.48) at +1.45 eV. Unaveraged, it is under 0.002, as in a gap or a very light band, from about −1.58 to −0.87 eV.", "The remaining notes are on the crystal's structure and ground state.", "The gap depends on the magnetic order: on the k-points of the final runs in r²SCAN+rVV10, an order with opposed spins at +19.5 meV per U has a gap of about 0.4 eV, where the given order has none.", "The ground state's bands, in r²SCAN+rVV10, touch or overlap only slightly, and that functional can close a real gap."]}, "run_times": {"this_property": ["Our DFT code, r²SCAN+rVV10 single point with density of states (12 atoms, 180 k-points, 1,089-point k-mesh for the density of states, spin-polarised): 98 s on 16 vCPUs (AMD EPYC)."]}}